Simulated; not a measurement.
{"formula": "LaAsO4", "space_group": "I4_1/a", "property": "quasiparticle band gap", "method": {"name": "G₀W₀ from r²SCAN with the DFT code's correction for the incomplete basis and the self-energy's off-diagonal terms, without phonons or spin–orbit coupling, but for the values that name the coupling", "program": "The DFT code, with the basis correction and the off-diagonal terms from", "known_error": "In our tests on 3 compounds of La or Th, G₀W₀ from r²SCAN with the basis correction and the off-diagonal terms missed 3 measured band gaps by 0.4 eV on average (by 7% in the median) and by 0.6 at worst, and was always too wide. Spin–orbit coupling was included in those tests."}, "notes": ["For the gap with spin–orbit coupling, each band edge is moved as the coupling moves it in r²SCAN.", "Excitons absorb light below this gap: by some tens of meV in a covalent semiconductor, by up to several tenths of an eV in an oxide, and by 1 to 4 eV where molecular ions or separate groups, such as NO₂⁻ or VO₄³⁻, hold them.", "Coordinates of k are in the reciprocal axes of the conventional cell.", "The remaining notes are on the crystal's structure and ground state.", "A real form can lie above another if it is made at high pressure or temperature. DFT can also misrank two forms, as r²SCAN puts rutile above anatase, and hcp Co above bcc."], "caution": "The crystal's structure or ground state is in some doubt; see the notes after the results.", "values": {"band_gap_eV": 7.11, "gap_type": "direct, or nearly so", "valence_top_at": "Γ", "conduction_bottom_at": "Γ", "least_direct_gap_eV": 7.11, "numerical_error_eV": 0.26, "quasiparticle_weight_at_valence_top": 0.78, "quasiparticle_weight_at_conduction_bottom": 0.81, "gap_between_the_same_states_in_r²SCAN_eV": 4.95, "gap_between_the_same_states_with_bare_exchange_eV": 17.2, "band_gap_with_spin_orbit_eV": 7.11, "least_direct_gap_with_spin_orbit_eV": 7.11}, "structure": {"origin_choice": 2, "cell": {"a": 5.189, "c": 11.881}, "sites": [["La", "4a", 0, 0.25, 0.125], ["As", "4b", 0, 0.25, 0.625], ["O", "16f", 0.129, 0.0061, 0.7014]], "relaxed_in": "r²SCAN", "starting_structure": "a calculated one from the Materials Project"}, "ground_state": {"method": "r²SCAN", "program": "dft", "energy_above_hull_meV_per_atom": 8, "band_gap_eV": 4.95, "magnetic_order": "none"}, "notes_on_the_results": {"notes": ["Other k-points, in another valley or along a flat band, lie so near an edge in energy that whether the gap is direct is too close to tell. Taken at face value, the valence band is 0.02 eV lower at a point near k = (0.17, 0, 0.33) than at Γ, and the conduction band is 0.20 eV higher at a point near k = (0.17, 0.5, 0) than at Γ.", "On 32 k-points, with the screening and the empty bands cut off at 100 eV, G₀W₀'s gap is an unconverged 7.64 eV between the two states that form the edges with the basis correction, but before the bands mix. Extrapolating the mesh, from 16 and 32 points, changes that by −0.01 eV. The DFT code's own correction for the incomplete basis, taken from two further runs on that finer mesh, one without it and one with it and with the program's own choice of bands and screening cutoff, changes it by −0.06 eV. The self-energy's off-diagonal terms, which let the bands mix, are from one more run on that mesh, with more bands, and change the gap by −0.47 eV. The numerical error is about ±0.26 eV, mostly from the basis. The basis's share of that error isn't measured for this crystal, but is taken as 40% of the correction, and at least 0.25 eV. That of the mixing is taken as 1% of the gap.", "r²SCAN can mix the empty f levels of La with the d levels, which the off-diagonal terms can undo.", "The weights Z, the gaps between the same states and any remark on the bands' order are for the states before they mix.", "The compact f levels of La converge very slowly with the basis in GW, so where they form a band edge, the gap rests on the DFT code's correction for that basis, and may be off by a few tenths of an eV.", "Spin–orbit coupling changes r²SCAN's gap by under 0.02 eV.", "The quasiparticle equation is linearised, but for the off-diagonal terms' effect, which is the difference between its roots with and without them. The weights Z are from the runs without the basis correction.", "The DFT code gives the quasiparticle levels and their correction for the basis, and our own scripts extrapolate them in k-points and interpolate them onto a denser mesh of k-points.", "The remaining notes are on the crystal's structure and ground state.", "The crystal lies 8 meV per atom above another structure of this formula, one from the Materials Project in space group P2_1/c."]}, "run_times": {"this_property": ["G₀W₀@r²SCAN quasiparticle energies with their ground state, 2 runs (12 atoms, 413 bands, 100 eV screening cutoff): 14 s (16 k-points) and 41 s (32 k-points) on 4 vCPUs (AMD EPYC).", "r²SCAN single point with band energies (12 atoms, 75 k-points, bands at 4 k-points): 7 s on 4 vCPUs (AMD EPYC).", "G₀W₀@r²SCAN quasiparticle energies without the basis correction, with their ground state (12 atoms, 32 k-points, 413 bands, 100 eV screening cutoff): 53 s on 4 vCPUs (Intel Xeon).", "G₀W₀@r²SCAN quasiparticle energies with the basis correction, with their ground state (12 atoms, 32 k-points, 319 bands, 101 eV screening cutoff): 57 s on 4 vCPUs (Intel Xeon).", "G₀W₀@r²SCAN quasiparticle energies with the basis correction and off-diagonal terms, with their ground state (12 atoms, 32 k-points, 381 bands, 101 eV screening cutoff): 98 s on 4 vCPUs (Intel Xeon).", "r²SCAN+SOC single point with band energies (12 atoms, 75 k-points, with a search for the band edges over many further k-points): 14 s on 16 vCPUs (AMD EPYC).", "Together these used 22 vCPU-minutes."]}}